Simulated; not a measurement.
{"material": "amorphous Ge₃₉Se₄₀Te₂₁", "family": "infrared chalcogenide glasses", "design": {"base": "Te", "second": "Ge", "second_percent": 39, "third": "Se", "third_percent": 40, "fourth": null, "fourth_percent": 0}, "nominal_atomic_percent": {"Ge": 39.0, "Se": 40.0, "Te": 21.0}, "method": "One cell of this glass, which learned potentials quenched from the melt and DFT then relaxed. One cell's values scatter about the glass's. The melts were cooled under a load, which was chosen to bring six trial glasses near their measured densities. So fast a quench leaves more disorder than a real glass has, and the composition may really crystallise or unmix. VASP then calculated the cells in r²SCAN+rVV10 at one k-point, without spin. A cell counts as relaxed if no force is over 0.15 eV/Å. A learned potential proposes how the ions follow a strain or a field, and directions in which it slides are pinned. That can leave one cell's modulus a fifth too high. The moduli are Voigt's averages, an upper bound. Neighbours are counted within 0.4 Å of the sum of their covalent radii but not across four-membered rings, and their means are over the atoms. The mean bond length averages each kind of bond's median. The formation energy is from the elements' crystals and molecules, whose runs had their own cutoff and k-meshes, with no correction. The electrons' responses are plain r²SCAN's. The spectrum is of independent electrons on a finer mesh, with the empty bands raised by HSE06's shift. Tauc's line is fitted where α is 100,000 to 400,000 per cm. The index is at 1550 nm, from that spectrum alone. The index leaves out the defects' absorption, below the Tauc gap or under 0.25 eV in r²SCAN. A nearly gapless cell's index can be a fifth from the others'.", "check_against_measurements": {"summary": "Against measurements on chalcogenide films and glasses, this method's mean error, and its root-mean-square error in a change, were: density 3% low and 4% (32 cases, and 1 with no value); Young's modulus 14% low and 20% (32 cases); index 7% high and 11% (18 cases); dielectric constant κ 4% high and 24% (8 cases, and 2 with no value); Tauc gap 22% low and 29% (27 cases). Over amorphous materials of all sorts, they were 1% high and 2% for 50 bond lengths, and 1% high and 13% for 53 coordination numbers. Between like materials the Tauc gap did no better than predicting no change. There were too few cases to judge dielectric constant κ. No formation energy or thermal conductivity was compared.", "properties": {"density": {"bar": "met", "least_change_taken_as_resolved": "10%"}, "Young's modulus": {"bar": "missed, with an error in a change of 20%, against a bar of 13% and 44% for predicting no change", "least_change_taken_as_resolved": "22%"}, "refractive index": {"bar": "missed, with an error in a change of 11%, against a bar of 3.5% and 22% for predicting no change", "least_change_taken_as_resolved": "13%"}, "mean bond length": {"bar": "missed, with an error in a change of 2.7% among films, against a bar of 2% and 22% for predicting no change", "least_change_taken_as_resolved": "4%"}, "mean coordination number": {"bar": "missed, with an error in a change of 13% (15% among films), against a bar of 10% and 69% for predicting no change", "least_change_taken_as_resolved": "17%"}}, "failed": {"Tauc gap, between like materials": "an error in a change of 29%, against a bar of 9% and 24% for predicting no change"}}, "atoms_in_the_cell": {"Ge": 39, "Se": 40, "Te": 21}, "density_g_per_cm3": 4.783, "youngs_modulus_gpa": 20.564, "mean_coordination": 2.74, "mean_bond_length_angstrom": 2.486, "formation_energy_ev_per_atom": -0.093, "static_dielectric_constant": 14.598, "refractive_index": 3.325, "tauc_gap_ev": 0.917, "bulk_modulus_gpa": 14.103, "shear_modulus_gpa": 8.18, "electronic_dielectric_constant": 9.521, "hse06_gap_between_levels_at_gamma_ev": 0.795, "failures": [], "structure_from_the_learned_potential": {"cubic_cell_side_angstrom": 14.376, "positions_angstrom": {"Ge": [[12.004, 3.301, 13.493], [1.399, 12.011, 0.187], [0.318, 10.643, 6.93], [10.844, 5.065, 4.959], [8.884, 13.275, 1.471], [2.969, 3.207, 11.852], [7.164, 9.8, 3.102], [11.927, 1.942, 11.357], [13.086, 3.179, 9.374], [4.468, 8.114, 10.865], [7.019, 4.76, 4.767], [3.987, 12.557, 4.684], [0.925, 0.377, 12.293], [6.194, 2.977, 10.827], [9.25, 9.977, 9.589], [13.12, 9.758, 1.286], [9.526, 4.109, 1.256], [11.932, 0.936, 6.629], [9.204, 11.484, 13.025], [9.903, 8.498, 5.874], [9.072, 2.036, 9.133], [5.622, 14.187, 8.338], [4.946, 8.218, 14.064], [11.203, 11.348, 3.907], [0.668, 7.054, 9.267], [6.898, 0.633, 13.869], [3.993, 4.086, 3.084], [12.774, 4.346, 2.527], [12.144, 9.16, 11.588], [2.487, 10.168, 1.412], [0.029, 8.776, 12.645], [0.033, 3.873, 13.819], [0.509, 12.492, 3.57], [1.004, 7.035, 5.675], [4.292, 5.789, 6.79], [4.392, 2.813, 13.892], [13.362, 13.554, 9.111], [4.316, 1.751, 5.55], [4.654, 10.725, 6.181]], "Se": [[1.771, 13.155, 5.457], [8.195, 1.128, 1.572], [13.046, 4.065, 4.883], [12.658, 13.239, 3.759], [11.605, 9.988, 9.445], [11.605, 2.467, 1.396], [5.943, 9.057, 5.184], [2.165, 8.584, 10.391], [9.671, 1.187, 11.287], [0.822, 1.652, 14.264], [10.975, 2.987, 8.003], [10.584, 6.448, 6.894], [5.53, 14.364, 4.412], [4.609, 0.769, 0.552], [10.388, 4.984, 13.37], [14.102, 1.225, 8.049], [4.939, 6.447, 12.486], [5.574, 3.557, 6.572], [2.707, 8.0, 0.605], [7.845, 4.035, 9.54], [2.313, 12.822, 12.56], [2.534, 2.482, 4.164], [4.277, 4.161, 10.12], [8.73, 7.877, 3.952], [1.41, 4.957, 12.216], [1.559, 13.688, 1.851], [11.266, 13.391, 8.103], [6.656, 3.369, 13.182], [3.525, 0.678, 7.52], [6.187, 3.277, 3.0], [13.03, 14.082, 11.584], [1.904, 1.533, 10.526], [13.865, 8.231, 7.518], [13.539, 11.478, 14.064], [0.571, 4.597, 1.673], [10.588, 13.093, 14.158], [11.927, 9.828, 5.557], [10.902, 10.021, 1.969], [3.549, 4.623, 0.803], [13.326, 7.694, 0.262]], "Te": [[9.21, 3.118, 4.725], [1.642, 5.146, 7.583], [4.541, 11.427, 2.363], [2.604, 9.229, 6.778], [13.104, 6.61, 11.102], [6.806, 7.677, 1.329], [10.986, 6.273, 2.597], [9.982, 8.931, 13.119], [5.797, 0.409, 10.858], [6.025, 7.852, 8.814], [3.801, 6.408, 4.18], [4.951, 10.245, 12.384], [5.449, 11.56, 8.563], [0.737, 11.691, 9.378], [7.111, 11.805, 0.17], [8.569, 12.226, 10.655], [7.922, 0.523, 7.287], [9.041, 12.732, 4.065], [8.357, 10.135, 7.183], [8.118, 7.925, 10.756], [0.605, 9.818, 3.287]]}}, "structure_relaxed_by_dft": {"cubic_cell_side_angstrom": 14.439, "positions_angstrom": {"Ge": [[12.021, 3.276, 13.615], [1.389, 12.038, 0.219], [0.312, 10.456, 7.073], [10.869, 5.163, 4.996], [9.064, 13.45, 1.497], [2.925, 3.192, 11.857], [7.17, 9.843, 3.206], [12.02, 1.923, 11.435], [13.16, 3.144, 9.413], [4.388, 8.255, 10.945], [7.074, 4.793, 4.628], [4.073, 12.598, 4.723], [0.896, 0.329, 12.356], [6.172, 3.019, 10.829], [9.255, 10.018, 9.623], [13.124, 9.821, 1.304], [9.542, 3.87, 1.458], [11.928, 0.964, 6.666], [9.288, 11.678, 13.043], [9.969, 8.6, 5.922], [9.127, 2.07, 9.177], [5.654, 14.308, 8.32], [4.983, 8.31, 14.145], [11.319, 11.439, 4.009], [0.771, 6.733, 9.496], [7.004, 0.672, 13.86], [4.042, 4.104, 2.971], [12.804, 4.453, 2.575], [12.213, 9.281, 11.708], [2.457, 10.211, 1.481], [0.028, 8.607, 12.687], [14.42, 3.849, 13.888], [0.572, 12.538, 3.647], [1.024, 7.045, 5.782], [4.362, 5.786, 6.563], [4.373, 2.779, 13.882], [13.411, 13.555, 9.106], [4.408, 1.765, 5.486], [4.626, 10.712, 6.196]], "Se": [[1.865, 13.218, 5.506], [8.25, 1.225, 1.568], [13.094, 4.194, 4.938], [12.799, 13.318, 3.922], [11.623, 10.144, 9.568], [11.724, 2.441, 1.506], [5.881, 8.994, 5.212], [2.112, 8.678, 10.474], [9.752, 1.182, 11.3], [0.757, 1.604, 14.335], [11.018, 3.081, 8.073], [10.544, 6.518, 6.954], [5.675, 14.384, 4.499], [4.674, 0.702, 0.423], [10.237, 4.735, 13.524], [14.149, 1.18, 8.04], [4.867, 6.549, 12.557], [5.669, 3.581, 6.472], [2.745, 8.074, 0.63], [7.874, 4.058, 9.573], [2.318, 12.88, 12.664], [2.658, 2.426, 4.034], [4.223, 4.172, 10.117], [8.766, 7.922, 4.026], [1.28, 4.904, 12.208], [1.618, 13.713, 1.901], [11.308, 13.435, 8.094], [6.627, 3.388, 13.187], [3.582, 0.797, 7.512], [6.231, 3.265, 2.891], [13.081, 14.1, 11.597], [1.865, 1.478, 10.564], [13.996, 8.041, 7.682], [13.55, 11.633, 14.264], [0.531, 4.629, 1.654], [10.658, 13.362, 14.147], [12.053, 9.833, 5.585], [10.915, 10.254, 2.004], [3.529, 4.599, 0.696], [13.232, 7.749, 0.292]], "Te": [[9.308, 3.134, 4.708], [1.93, 4.939, 7.217], [4.556, 11.477, 2.37], [2.68, 9.175, 6.957], [12.906, 6.692, 11.321], [6.911, 7.855, 1.296], [10.99, 6.387, 2.648], [10.021, 9.152, 13.215], [5.825, 0.438, 10.865], [5.971, 7.755, 8.929], [3.971, 6.456, 3.97], [5.032, 10.332, 12.486], [5.464, 11.692, 8.549], [0.654, 11.641, 9.497], [7.246, 12.006, 0.207], [8.453, 12.263, 10.663], [7.957, 0.628, 7.276], [9.2, 12.934, 4.121], [8.427, 10.266, 7.183], [8.126, 7.927, 10.714], [0.537, 9.88, 3.33]]}}, "run_times": ["melt and quench on a learned NEP in LAMMPS, and an anneal on PET-MAD-S 1.6, 6 runs (100 atoms): 1,011 to 1,357 s each on 4 vCPUs (AMD EPYC, Intel Xeon).", "r²SCAN+rVV10 relaxation in VASP, 6 runs (100 atoms): 500 to 824 s each on 16 vCPUs (AMD EPYC, Intel Xeon).", "r²SCAN response to a field in VASP, 4 runs (100 atoms): 1,568 to 3,337 s each on 16 vCPUs (AMD EPYC, Intel Xeon).", "r²SCAN+rVV10 force constants in VASP, 4 runs (100 atoms): 409 to 766 s each on 16 vCPUs (AMD EPYC, Intel Xeon).", "r²SCAN+rVV10 elastic constants in VASP, 6 runs (100 atoms): 538 to 846 s each on 16 vCPUs (AMD EPYC, Intel Xeon).", "HSE06 levels in VASP, 4 runs (100 atoms): 243 to 286 s each on 16 vCPUs (AMD EPYC).", "r²SCAN optical spectrum in VASP, 4 runs (100 atoms): 351 to 716 s each on 16 vCPUs (AMD EPYC, Intel Xeon)."]}